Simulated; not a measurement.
{"formula": "Cu2FeSnS4", "space_group": "I-42m", "property": "lattice thermal conductivity", "of": {"temperature_K": 600}, "method": {"name": "the phonons' Boltzmann equation with three-phonon, four-phonon and isotope scattering but none by spins, and wave-like tunnelling between branches, on forces from r²SCAN", "program": "The DFT code, phono3py 4.13 and FourPhonon 1.3, with our own scripts for the force constants", "known_error": "In our tests near 300 K, some in PBEsol, crystals that were too anharmonic for this method or had imaginary modes came out at 0.3 to 4 times the measured value."}, "notes": ["Wavevectors q are in the reciprocal axes of the conventional cell.", "The values leave out spin–orbit coupling.", "The remaining notes are on the crystal's structure and ground state.", "r²SCAN can choose the wrong magnetic order, or give one to a crystal that really has none."], "caution": "Some of these results are doubtful; see the notes after them.", "values": {"conductivity_W_per_m_K": null}, "structure": {"cell": {"a": 5.448, "c": 10.623}, "sites": [["Cu", "4d", 0, 0.5, 0.25], ["Fe", "2a", 0, 0, 0], ["Sn", "2b", 0, 0, 0.5], ["S", "8i", 0.2391, 0.2391, 0.1321]], "relaxed_in": "r²SCAN", "starting_structure": "a measured one from the Crystallography Open Database"}, "ground_state": {"method": "r²SCAN", "program": "dft", "energy_above_hull_meV_per_atom": 21, "magnetic_order": "antiferromagnetic"}, "notes_on_the_results": {"notes": ["The conductivity isn't settled, since in displacements as large as thermal motion's at 600 K the cubic forces are 31.4% of the harmonic ones, and we trust force constants of the lattice at rest only up to 30%. Its phonons' widths are on average 5.3% of their frequencies. The fitted force constants give no imaginary phonon.", "The solution itself came to 3.63 W/(m K), as a mean over directions. That and the figures below may be far off, and count as no values. In our tests, crystals that were too anharmonic mostly came out at 0.4 to 0.9 times their measured conductivities, but CuI at 4 times. The force constants were fitted to the forces in 68 randomly displaced supercells, with Born charges found by perturbation theory with PBEsol+U, on the crystal as relaxed in that, with a U of 3.5 eV on Fe.", "By direction, the solution came to 3.62 W/(m K) in the plane of a and b, and 3.65 along c.", "The forces are those of the antiferromagnetic state that was calculated, at 0 K. Its spins then have less symmetry than the crystal, so the fit averages the force constants over their domains, and misses the harmonic forces by 0.9%. Heat that the spins carry is left out, and so is their scattering of phonons. That scattering would lower the lattice's part, above all where the spins are disordered. In our test at 300 K, MnF₂, MnO and MnTe, and NiO and Fe₂O₃ with a U, came out at 0.7 to 1.4 times their measured conductivities, but Cr₂O₃ at 3.4 times.", "The heat capacity is 2.05 MJ/(m³ K). In displacements as large as classical thermal motion's, the cubic forces are 31% of the harmonic ones. The strongest bonds set that figure, which says little of a loosely held atom. Over all the modes, most of which carry little heat, the phonons' widths are on average 5.3% of their frequencies, and would be 3.5% without four-phonon scattering. Four-phonon collisions make 30% of the scattering of those that carry the heat.", "Half of the heat is carried by phonons below 39 cm⁻¹, and nine tenths below 69, in a spectrum that reaches 350 and whose widest gap runs from 173 to 247. Half is carried by free paths of over 67 nm, in modes that hold 0.51% of the heat capacity. Half is carried by phonons that are faster than 2.4 km/s, and half by those that live longer than 25 ps. These medians follow whichever modes still carry the heat, so more scattering can raise them.", "By frequency, 16% of the heat is carried below 20 cm⁻¹, and from there, in steps of 10 cm⁻¹, the shares are 20, 15, 22, 12, 6, 2, 2 and 1%, with 4% above 100. By branch, counted from the lowest at each wavevector, the first 6 carry 38, 32, 22, 1, 1 and 1%, and the other 18 together 6%.", "These are the 8 modes with the largest shares of the heat on this mesh of 1,210 wavevectors, each with its number of equivalent wavevectors, its frequency, speed and lifetime, and their joint share: branch 3 at q = (1/11, 0, 0), ×4, 26 cm⁻¹, 4.6 km/s, 57 ps, 5.5%; branch 3 at q = (1/11, 0, 1/5), ×8, 42 cm⁻¹, 4.7 km/s, 24 ps, 4.5%; branch 2 at q = (1/11, 0, 0), ×4, 17 cm⁻¹, 3.0 km/s, 95 ps, 3.8%; branch 1 at q = (1/11, 0, 1/5), ×8, 17 cm⁻¹, 2.0 km/s, 110 ps, 3.7%; branch 1 at q = (1/11, 0, 0), ×4, 16 cm⁻¹, 2.8 km/s, 100 ps, 3.5%; branch 2 at q = (1/11, 0, 1/5), ×8, 26 cm⁻¹, 3.0 km/s, 45 ps, 3.2%; branch 3 at q = (1/11, 1/11, 0), ×4, 41 cm⁻¹, 4.9 km/s, 30 ps, 2.8%; branch 3 at q = (0, 0, 1/5), ×2, 29 cm⁻¹, 4.6 km/s, 44 ps, 2.4%. The modes nearest Γ also stand for the longer waves that the mesh misses, so their shares, and those of the lowest frequencies, depend on the mesh. The four-phonon rates are sampled at random, so the lifetime and share of a mode that is scattered mostly that way can be far off.", "It would be 43% higher without four-phonon scattering, the same with one isotope of each element, and the same by relaxation times, which treat every collision as resisting the flow. Tunnelling between modes gives 6% of it, or 0.20 W/(m K), which is left out of the shares of the heat above. Our own correction for the longest sound waves, which phono3py's mesh samples poorly, gives 15% of the conductivity. In grains of 100 nm, whose walls scatter every phonon, it is 2.13 W/(m K), or 59% as much. Of the heat in those grains, tunnelling aside, half is carried below 47 cm⁻¹ and nine tenths below 88, and the lowest three branches carry 84%. With the bulk crystal's tunnelling, the conductivity within such a grain is 2.17 W/(m K) along a, 2.17 along b and 2.07 along c. Tunnelling isn't calculated again for the mean values without four-phonon scattering, with one isotope of each element and in grains, but is held at 0.20 W/(m K).", "By the fitted force constants, the lowest optical mode at Γ is 82 cm⁻¹, moving the atoms mostly perpendicular to c, with 48% of its kinetic energy on Cu, 27% on Sn and 16% on S; and the lowest mode of the waves that double the cell, at q = (1/2, 0, 1/2), is 59 cm⁻¹, with 41% of its kinetic energy on Cu, 40% on Sn and 19% on S.", "At 600 K its phonons are strongly damped. Heat then also shifts their frequencies, which is left out, and can change the value by a third or more.", "A separate calculation of its harmonic spectrum, by frozen waves, found no imaginary mode at its own wavevectors.", "The remaining notes are on the crystal's structure and ground state.", "Without a U, the gap in r²SCAN of a compound with moments on an open d shell can be several times too narrow."]}, "run_times": {"this_property": ["Drawing of randomly displaced supercells: 1 s on 4 vCPUs (AMD EPYC).", "r²SCAN single point, 72 runs (spin-polarised): from 26 s (48 atoms, 2×2×2 k-mesh) to 2.0 min (80 atoms, 12 k-points) on 16 vCPUs (AMD EPYC), summing to 76 min.", "PBEsol+U single point, 5 runs (16 atoms, spin-polarised): from 8 s (16 k-points, light settings) to 53 s (128 k-points) on 4 vCPUs (AMD EPYC), summing to 2.0 min.", "PBEsol+U search for the lowest filling of the orbitals, 2 runs (16 atoms, 8 k-points, spin-polarised, light settings): 11 to 28 s each on 4 vCPUs (AMD EPYC).", "PBEsol+U relaxation (16 atoms, 60 k-points, spin-polarised, 6 steps): 31 s on 16 vCPUs (AMD EPYC).", "PBEsol+U single point with band energies (16 atoms, 128 k-points, bands at 76 k-points, spin-polarised): 44 s on 16 vCPUs (AMD EPYC).", "PBEsol+U single point with band energies (16 atoms, 128 k-points, bands at 4 k-points, spin-polarised): 42 s on 4 vCPUs (AMD EPYC).", "PBEsol+U DFPT permittivity and Born charges with their ground state, 2 runs (16 atoms, spin-polarised): 6.8 min (128 k-points, 1,024-point k-mesh for the field's response in a reduced basis) and 41 min (480 k-points) on 32 vCPUs.", "phono3py and FourPhonon, phonon Boltzmann transport with three-phonon scattering and randomly sampled four-phonon processes, after a fit of force constants to given forces (8 atoms, 1,210 three-phonon q-points): 2.5 min on 16 vCPUs (AMD EPYC).", "Together these used 47 vCPU-hours."]}}